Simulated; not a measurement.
{"formula": "Zr6Rh5Au", "space_group": "Immm", "property": "optical response and colour of a metal", "method": {"name": "r²SCAN", "program": "dft", "known_error": "In our tests on 21 metals, its reflectance near 633 nm missed the measured one by 4 percentage points in the median, but by 19 to 28 in copper, TiN and AuAl₂, and in an earlier test by 38 in VN."}, "notes": ["The spectrum is that of independent particles, without local fields or spin–orbit coupling. The free electrons' damping isn't calculated, but taken as 0.1 eV. The transitions between bands are smeared by 0.1 eV, and their lifetimes, which would smooth peaks and dips, are left out.", "A reflectance is a flat surface's at normal incidence, and the colour is that of its mirror reflection in daylight. They and ε are means over polarisations. The film is free-standing and has that mean ε, and the sunlight is AM1.5G. The sphere is far smaller than the wavelength, and a value for a range is a mean over photon energy. The dip is the lowest clear local minimum from 390 to 750 nm, and its place is only rough.", "The lowest plasmon is taken as the first energy at which ε₁ rises through zero with an ε₂ under 2, or under 5 if that zero is sharp. The strongest peak of energy loss can lie far higher. Over 8 eV ε₁ often grazes zero, so the plasmon can be many eV wide, and another zero could have counted. Its energy hasn't been tested against measurement."], "structure": {"cell": {"a": 4.61, "b": 6.728, "c": 14.023}, "sites": [["Zr", "4g", 0, 0.2444, 0], ["Zr", "8l", 0, 0.2506, 0.3314], ["Rh", "2b", 0, 0.5, 0.5], ["Rh", "4i", 0, 0, 0.161], ["Rh", "4j", 0.5, 0, 0.3215], ["Au", "2c", 0.5, 0.5, 0]], "relaxed_in": "r²SCAN", "starting_structure": "a calculated one from the Alexandria database"}, "values": {"unscreened_plasma_energy_of_free_electrons_eV": 4.74, "least_unscreened_plasma_energy_over_polarisations_eV": 4.16, "polarisation_of_plasmon_and_onset": "along b", "lowest_plasmon_eV": 11.71, "interband_onset_eV": null, "reflectance_percent": {"450 nm": 35, "550 nm": 40, "633 nm": 58, "650 nm": 61}, "permittivity_at_633_nm": {"ε1": -6.0, "ε2": 9.4}, "dip_in_reflectance": {"wavelength_nm": 490, "reflectance_percent": 33}, "interband_ε2": {"0.5 eV": 125, "0.75 eV": 50, "1 eV": 31, "1.25 eV": 23, "1.5 eV": 16, "2 eV": 8.8, "3 eV": 11, "5 eV": 11}, "plasmonic_quality_−ε1/ε2_at_633_nm": 0.64, "colour_CIELAB": {"L*": 71, "a*": 13, "b*": 10, "C*": 16}, "sunlight_absorbed_by_an_opaque_piece_percent": 37, "daylight_through_a_10_nm_film_percent": 46, "width_of_hyperbolic_range_eV": 0.0, "absorption_of_a_small_sphere_in_water_um2_per_um3": {"400 to 700 nm": 20, "700 to 1350 nm": 4.8}, "mean_interband_ε2_from_800_to_2500_nm": 41}, "ground_state": {"method": "r²SCAN", "program": "dft", "energy_above_hull_meV_per_atom": 101, "magnetic_order": "none"}, "notes_on_the_results": {"notes": ["The free electrons' plasma energy is 4.74 eV (4.3 along a, 5.6 along b and 4.2 along c). The plasmon is given for light polarised along b, where the crystal conducts best. That polarisation's ε₁ first rises through zero at 2.25 eV, but with an ε₂ of 7.7 that is too damped to count as a plasmon. The lowest zero that is sharp, or has little loss, is the plasmon at 11.71 eV.", "Up to 8 eV, the mean ε₂ of the transitions between bands has a local peak of 19 at 4.0 eV. For light polarised along b, the ε₂ of the transitions between bands is already over 1 at 0.3 eV, the lowest energy that is looked at, so no onset is given. A clear window, in which it stays under 1 just above the plasmon, is looked for only where the plasmon lies under 5 eV.", "At 633 nm, depending on the polarisation, it reflects 58% along a, 55% along b and 61% along c, a contrast of 6 points.", "Between 0.5 and 5 eV, a small sphere of it in water absorbs with its most prominent peak at 2.18 eV, where its cross-section for each volume is 28 μm² per μm³ and ε is −2.6 + 7.8i for the polarisation that absorbs most. By 5 eV that cross-section has risen further, to 47. The sphere's plasmon needs ε₁ near −3.5 and a small ε₂.", "From 4.10 eV to 4.24 eV, ε₁ is negative for one polarisation and positive for another, and that is the widest of several such stretches. But to count as hyperbolic it has to be larger in size than ε₂ in both, and no such range is 0.05 eV wide. Within that stretch it comes nearest at 4.14 eV, where ε is −0.83 + 19i along a, 0.84 + 18i along b and −0.99 + 18i along c."]}, "run_times": {"this_property": ["r²SCAN single point with independent-particle optics (12 atoms, 320 k-points, 160-point k-mesh for the optics, 210 bands, k·p interpolation between the k-points): 5.5 min on 4 vCPUs (Intel Xeon)."]}}